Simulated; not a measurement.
{"formula": "LiTiBr4", "space_group": "P2/m", "property": "electric field gradients and quadrupole couplings", "method": {"name": "r²SCAN+U+rVV10 (U = 1.4 eV on Ti)", "program": "dft", "known_error": "In our tests on 74 crystals, none a known magnet or with a U, 83 quadrupole couplings lay typically 10% from the measured ones, but small ones can be far off, and in four salts with nearly degenerate d orbitals Fe's Mössbauer splittings were mostly 1.6 to 3 times too large."}, "notes": ["The gradients are for atoms at rest. Vzz is the tensor's principal value of largest size. A coupling is the size of eQVzz/h, for the isotope's tabulated quadrupole moment Q (Stone, IAEA, INDC(NDS)-0833, 2021). A site's number counts its element's sites in the structure's order.", "The gradients are those of the magnetic state, whose order, uneven filling of the orbitals or slight distortion can give a site a gradient or an asymmetry that the structure's symmetry forbids. Where it makes a site's atoms differ, the largest is given. An NQR line leaves out the hyperfine field of that order, which would split it.", "The remaining notes are on the crystal's structure and ground state.", "In our tests on five chlorides and bromides, the gap in r²SCAN with a U was up to 1.5 eV too narrow.", "r²SCAN+U+rVV10 can choose the wrong magnetic order, or give one to a crystal that really has none.", "A U can give moments to a compound with one d electron that really has none, as it does the metal SrVO₃, and VO₂, whose ions really pair."], "caution": "The crystal's structure or ground state is in some doubt; see the notes after the results.", "structure": {"cell": {"a": 6.539, "b": 3.807, "c": 6.187, "beta": 90.44}, "sites": [["Li", "1a", 0, 0, 0], ["Ti", "1e", 0.5, 0.5, 0], ["Br", "2m", 0.3403, 0, 0.2425], ["Br", "2n", 0.1829, 0.5, 0.7629]], "relaxed_in": "r²SCAN+U+rVV10 (U = 1.4 eV on Ti)", "starting_structure": "a calculated one from the Alexandria database"}, "values": {"sites": {"Li": {"Vzz_1e21_V_per_m2": 0.019, "asymmetry": 0.54, "isotope": "7Li", "quadrupole_coupling_size_MHz": 0.018, "highest_NQR_line_MHz": 0.01}, "Ti": {"Vzz_1e21_V_per_m2": 5.07, "asymmetry": 0.06, "isotope": "49Ti", "quadrupole_coupling_size_MHz": 30.3, "highest_NQR_line_MHz": 6.49}, "Br1": {"Vzz_1e21_V_per_m2": -12.1, "asymmetry": 0.46, "Vzz_axis": "towards a neighbouring Li", "isotope": "79Br", "quadrupole_coupling_size_MHz": 90.6, "highest_NQR_line_MHz": 46.9}, "Br2": {"Vzz_1e21_V_per_m2": 13.7, "asymmetry": 0.04, "Vzz_axis": "towards a neighbouring Ti", "isotope": "79Br", "quadrupole_coupling_size_MHz": 102, "highest_NQR_line_MHz": 51.1}}}, "ground_state": {"method": "r²SCAN+U+rVV10", "program": "dft", "energy_above_hull_meV_per_atom": 0, "magnetic_order": "antiferromagnetic", "kind_of_order_is_decided_in_this_method": false}, "notes_on_the_results": {"notes": ["By Löwdin's projections, Br1's p orbital along the axis of Vzz holds 1.88 electrons, and the two across it 1.78 each on average; Br2's p orbital along the axis of Vzz holds 1.74 electrons, and the two across it 1.88 each on average. These counts move charge from anions to cations, so they compare only between sites with like neighbours, and to about 0.03 electron. In our tests an imbalance of under 0.2 electron followed the gradient poorly.", "The remaining notes are on the crystal's structure and ground state.", "The electrons with a U may settle in several states, and this is the lowest that a search found in this cell."]}, "run_times": {"this_property": ["r²SCAN+U+rVV10 single point with electric field gradients (12 atoms, 120 k-points, spin-polarised): 8 s on 16 vCPUs (AMD EPYC).", "r²SCAN+U+rVV10 single point (12 atoms, 120 k-points, spin-polarised): 10 s on 16 vCPUs (AMD EPYC).", "Together these used 4.8 vCPU-minutes."]}}